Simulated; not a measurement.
{"formula": "TaMo", "space_group": "P4/nmm", "property": "electric field gradients and quadrupole couplings", "method": {"name": "r²SCAN", "program": "dft", "known_error": "In our tests on 74 crystals, 83 quadrupole couplings of various elements lay typically 10% from the measured ones, and within 25% four times in five, though small ones can be far off."}, "notes": ["The gradients are for atoms at rest. Vzz is the tensor's principal value of largest size. A coupling is the size of eQVzz/h, for the isotope's tabulated quadrupole moment Q (Stone, IAEA, INDC(NDS)-0833, 2021). A site's number counts its element's sites in the structure's order.", "Spin–orbit coupling is left out, which can move the gradients at and beside Ta. In our tests it moved some heavy elements' by next to nothing, and Bi's in Bi₂Se₃ by over half."], "caution": "Some of these results are doubtful; see the notes after them.", "values": {"sites": {"Ta1": {"Vzz_1e21_V_per_m2": 1.81, "asymmetry": 0.0, "isotope": "181Ta", "quadrupole_coupling_size_MHz": 139, "highest_NQR_line_MHz": 29.8}, "Ta2": {"Vzz_1e21_V_per_m2": -1.24, "asymmetry": 0.0, "isotope": "181Ta", "quadrupole_coupling_size_MHz": 94.9, "highest_NQR_line_MHz": 20.3}, "Mo1": {"Vzz_1e21_V_per_m2": -1.12, "asymmetry": 0.0, "Vzz_axis": "along c", "isotope": "95Mo", "quadrupole_coupling_size_MHz": 0.596, "highest_NQR_line_MHz": 0.179}, "Mo2": {"Vzz_1e21_V_per_m2": 1.42, "asymmetry": 0.0, "Vzz_axis": "along c", "isotope": "95Mo", "quadrupole_coupling_size_MHz": 0.754, "highest_NQR_line_MHz": 0.226}}}, "structure": {"origin_choice": 2, "cell": {"a": 3.208, "c": 12.957}, "sites": [["Ta", "2c", 0.25, 0.25, 0.0687], ["Ta", "2c", 0.25, 0.25, 0.3134], ["Mo", "2c", 0.25, 0.25, 0.5573], ["Mo", "2c", 0.25, 0.25, 0.8096]], "relaxed_in": "r²SCAN", "starting_structure": "a calculated one from the Alexandria database"}, "ground_state": {"method": "r²SCAN", "program": "dft", "energy_above_hull_meV_per_atom": 15, "magnetic_order": "none"}, "notes_on_the_results": {"notes": ["By Löwdin's projections, Mo1's d orbitals hold 5.31 electrons, and dxy + dx²−y² − (dxz + dyz)/2 − dz² is −0.02, with z along the axis of Vzz; Mo2's d orbitals hold 5.45 electrons, and dxy + dx²−y² − (dxz + dyz)/2 − dz² is 0.00, with z along the axis of Vzz. These counts move charge from anions to cations, so they compare only between sites with like neighbours, and to about 0.03 electron. A positive imbalance makes Vzz more positive, but uneven p orbitals, which aren't counted, often outweigh it.", "At Ta1 and Ta2, a coarser mesh of k-points may change the gradient by up to a quarter, or by 0.04 × 10²¹ V/m² where it is small.", "The remaining notes are on the crystal's structure and ground state.", "The crystal lies 15 meV per atom above another structure of this formula, one from OQMD in space group Pm-3m."]}, "run_times": {"this_property": ["r²SCAN single point with electric field gradients (8 atoms, 2,888 k-points): 8 s on 16 vCPUs (AMD EPYC).", "r²SCAN single point with electric field gradients (8 atoms, 1,452 k-points): 27 s on 4 vCPUs (Intel Xeon).", "r²SCAN single point (8 atoms, 676 k-points): 25 s on 4 vCPUs (Intel Xeon).", "Together these used 5.6 vCPU-minutes."]}}